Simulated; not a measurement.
{"formula": "TlAgCu2Br4", "space_group": "I222", "property": "effective masses", "method": {"name": "r²SCAN+rVV10 without spin–orbit coupling or phonons, as the bare bands' conductivity masses, averaged over each edge's carriers at 300 K", "program": "The DFT code and BoltzTraP2 26.3.1", "known_error": "Without spin–orbit coupling, masses in compounds of Tl, Pb, Bi, Po or At can be far off, and in our tests on two lead chalcogenides were about four times the measured ones or more."}, "notes": ["A carrier's mass is the harmonic mean over directions.", "The distance to the next band is the least at one k-point, among the states within 0.1 eV of the edge.", "Spin–orbit coupling on its heavy atoms can change the masses markedly.", "Coordinates of k are in the reciprocal axes of the conventional cell.", "The remaining notes are on the crystal's structure and ground state.", "r²SCAN binds monovalent Cu in halides too weakly against divalent Cu and the metal, by 0.3 to 0.5 eV for each Cu atom in our tests against measurement. So it makes the real CuCl, CuBr and CuI unstable, and halides with less Cu too stable.", "r²SCAN+rVV10 puts Cu's and Ag's filled d levels too high, so such a compound's gap is typically 1 to 2 eV too narrow, and can close.", "With spin–orbit coupling a gap in r²SCAN+rVV10 is usually too narrow, so it needn't be nearer the real one than the gap without."], "caution": "Some of these results are doubtful; see the notes after them.", "structure": {"cell": {"a": 7.019, "b": 7.849, "c": 7.921}, "sites": [["Tl", "2a", 0, 0, 0], ["Ag", "2c", 0, 0, 0.5], ["Cu", "4j", 0, 0.5, 0.1603], ["Br", "8k", 0.248, 0.3155, 0.8147]], "relaxed_in": "r²SCAN+rVV10", "starting_structure": "a calculated one from the Alexandria database"}, "values": {"electron_mass_mₑ": 0.68, "electron_masses_by_direction_mₑ": {"along a": 0.4, "along b": 1.0, "along c": 1.1}, "electron_density_of_states_mass_mₑ": 0.74, "effective_density_of_conduction_states_at_300_K_per_cm3": 1.6e+19, "conduction_bottom_at": "Γ", "distance_to_the_next_conduction_band_eV": 1.04, "hole_mass_mₑ": 1.3, "hole_masses_by_direction_mₑ": {"along b": 0.88, "along a": 1.5, "along c": 2.3}, "hole_density_of_states_mass_mₑ": 1.4, "effective_density_of_valence_states_at_300_K_per_cm3": 4.4e+19, "valence_top_at": "zone-boundary point k = (0, 0, 1)", "distance_to_the_next_valence_band_eV": 0.6}, "ground_state": {"method": "r²SCAN+rVV10", "program": "dft", "energy_above_hull_meV_per_atom": 57, "magnetic_order": "none"}, "notes_on_the_results": {"notes": ["With spin–orbit coupling the conduction bottom is at a point near k = (0.78, 0, 0), so the electrons' masses may differ from these."]}, "run_times": {"this_property": ["r²SCAN+rVV10 single point with band energies, 2 runs (8 atoms, 45 k-points): 20 s (bands at 51 k-points) and 24 s (bands at 57 k-points) on 4 vCPUs (Intel Xeon).", "r²SCAN+rVV10 single point with band energies, 4 runs (8 atoms, 45 k-points): from 16 s (bands at 206 k-points) to 37 s (bands at 320 k-points) on 16 vCPUs (Intel Xeon), summing to 98 s.", "BoltzTraP2, band interpolation and Boltzmann transport (8 atoms, 2 bands, 412 irreducible k-points): 18 s on 4 vCPUs (AMD EPYC).", "Together these used 30 vCPU-minutes."]}}